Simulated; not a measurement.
{"formula": "K3AgMn2Cl8", "space_group": "P-3m1", "property": "magnetocrystalline anisotropy and orbital moments", "method": {"name": "r²SCAN with spin–orbit coupling, in the projected form, by second variation", "program": "dft", "known_error": "On insulators with first-row d³ or high-spin d⁵ ions in our tests, it missed the measured anisotropy by up to 0.35 meV per magnetic atom. On eight of those in the DFT code, second variation missed by up to 0.13 meV, which was half of that crystal's measured value, and gave the wrong sign for one with a tiny anisotropy. r²SCAN has no unique form for spins that can tilt. On 60 random magnets with small cells, in the DFT code but with older PAW data and coarser k-meshes, the spin–orbit part in its multicollinear form, which we trust less, differed from the projected form's by a median of 21%, and had the other sign for 6. In the projected form, second variation came within 10% of self-consistent runs for 56 of the 58 of those that had both."}, "notes": ["The anisotropy is for 0 K, and includes the dipolar energy. We haven't tested the orbital moments against measurements.", "An element's sites are numbered as they come in the structure.", "The remaining notes are on the crystal's structure and ground state.", "In our tests on five chlorides and bromides, the gap in r²SCAN with a U was up to 1.5 eV too narrow.", "r²SCAN+U+rVV10 can choose the wrong magnetic order, or give one to a crystal that really has none."], "structure": {"cell": {"a": 7.166, "c": 8.927}, "sites": [["K", "1a", 0, 0, 0], ["K", "2d", "1/3", "2/3", 0.4039], ["Ag", "1b", 0, 0, 0.5], ["Mn", "2d", "1/3", "2/3", 0.8169], ["Cl", "2d", "1/3", "2/3", 0.0736], ["Cl", "6i", 0.1648, 0.8352, 0.693]], "relaxed_in": "r²SCAN+U+rVV10 (U = 1.7 eV on Mn)", "starting_structure": "a calculated one from the Alexandria database"}, "values": {"anisotropy_constant_MJ_per_m3": -0.058, "anisotropy_energy_meV_per_magnetic_atom": -0.072, "easy_plane_at_right_angles_to": "[−0.06 −0.13 1]", "direction_is_clear_of_the_known_error": false, "orbital_moments_μB": {"spins along [−0.06 −0.13 1]": {"Mn": 0.003}, "spins along a": {"Mn": 0.005}}}, "ground_state": {"method": "r²SCAN+U+rVV10", "program": "dft", "energy_above_hull_meV_per_atom": 95, "magnetic_order": "antiferromagnetic"}, "notes_on_the_results": {"notes": ["In the calculated order, spins are opposed in 2/3 of the Mn–Mn pairs at 5.27 Å and in 2/3 at 7.01 Å. The real crystal's pattern can be another.", "Spin–orbit coupling is added to the collinear state by second variation. In r²SCAN the spin moments within atomic spheres are Mn ±4.21, Cl1 ±0.04, Cl2 ±0.04 μB. This calculation leaves out the U, so its moments and gap differ from the ground state's. Without spin–orbit coupling, and on a rough k-mesh, the gap is about 3.1 eV.", "The spins come out lying in the plane at right angles to [−0.06 −0.13 1]. Along [−0.06 −0.13 1] they cost 0.072 meV per magnetic atom more, so K = −0.058 MJ/m³. In our tests on insulators semilocal functionals have missed by as much as this K, so which direction is easiest is in some doubt. The order has less symmetry than the crystal, and this is for the domain whose spins are reversed by the shortest step along [110] and kept by that along a.", "In meV per magnetic atom, the energy along a less that along [−0.06 −0.13 1] is made of −0.077 from spin–orbit coupling in second variation and +0.005 from the dipolar fields between the atoms (without a sample's shape). Half the change in each element's spin–orbit energy is K +0.000, Ag −0.002, Mn −0.051, Cl −0.024. That splits what two elements cause together equally between them, and would add up to the first part if second order were exact.", "Orbital moments are means over a site's atoms, projected on orthogonalised (Löwdin) atomic orbitals, in second variation, and positive where parallel to the atom's spin.", "The dipolar part is summed over the spin density of the run without spin–orbit coupling. It leaves out each atom's field on itself, taking an atom to be all the points that lie nearest to it. With touching spheres as the atoms, it would be −0.002 meV per magnetic atom, in place of +0.005.", "In its projected form, r²SCAN sees the spin density only along the direction that is being tested, so a tilt of the spins away from that direction has no exchange field.", "The finest k-mesh has 144 points, with a smearing of 0.05 eV. The directions are compared by their free energies at that smearing. The PAW data and the cutoff, of 528 eV, are the defaults of the DFT code."]}, "run_times": {"this_property": ["r²SCAN single point (28 atoms, 18 k-points, spin-polarised): 46 s on 8 vCPUs (Intel Xeon).", "NumPy and SciPy, dipolar sum over the spin density: 39 s on 8 vCPUs (Intel Xeon).", "r²SCAN single point with force-theorem magnetic anisotropy, continued from the converged state, 2 runs (28 atoms, 18 k-points, spin-polarised): 3.5 min and 10 min (144-point k-mesh for the non-self-consistent bands) on 8 vCPUs (Intel Xeon).", "Together these used 2.0 vCPU-hours."]}}